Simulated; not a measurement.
{"formula": "RbHTeOF4", "space_group": "C2/c", "property": "spin–orbit splittings at the band edges", "method": {"name": "r²SCAN with spin–orbit coupling", "program": "dft", "known_error": "In our tests on 11 semiconductors with no atom heavier than tellurium, r²SCAN's split-off energies were typically 5% under the measured ones (in Carrier and Wei, arXiv:cond-mat/0403409), while its gaps are usually too narrow, and its spin splittings have had only one test against measurement (Sakano et al., arXiv:1205.3005)."}, "notes": ["The bands, and so the gap, were made self-consistent with spin–orbit coupling, with no atom moved.", "The crystal has an inversion, which with time reversal keeps every level twofold, so no band's spins are split.", "Coordinates of k are in the reciprocal axes of the conventional cell.", "The remaining notes are on the crystal's structure and ground state.", "The gap of a halide in r²SCAN is typically 25 to 35% too narrow, by our tests."], "values": {"r²SCAN_gap_without_the_coupling_eV": 5.67, "r²SCAN_gap_with_the_coupling_eV": 5.59, "valence_top_at": "near k = (0.06, 0.5, −0.17)", "conduction_bottom_at": "near k = (0.96, 0, −0.42)", "valence_spin_splitting_meV": 0, "valence_spin_splitting_coefficient_α_eV_Å": 0, "conduction_spin_splitting_meV": 0, "conduction_spin_splitting_coefficient_α_eV_Å": 0}, "structure": {"cell": {"a": 15.815, "b": 4.864, "c": 13.723, "beta": 93.59}, "sites": [["Rb", "8f", 0.1499, 0.1062, 0.3694], ["H", "8f", 0.1814, 0.1399, 0.1274], ["Te", "8f", 0.0876, 0.4673, 0.6227], ["O", "8f", 0.1872, 0.3241, 0.1565], ["F", "8f", 0.0287, 0.1812, 0.1468], ["F", "8f", 0.1008, 0.3785, 0.7657], ["F", "8f", 0.1006, 0.3921, 0.9862], ["F", "8f", 0.1786, 0.1822, 0.5896]], "relaxed_in": "r²SCAN", "starting_structure": "a calculated one from the Materials Project"}, "ground_state": {"method": "r²SCAN", "program": "dft", "energy_above_hull_meV_per_atom": 0, "magnetic_order": "none"}, "notes_on_the_results": {"notes": ["Without the coupling, neither edge is a threefold level that lies clear of the other bands, so no split-off energy is given.", "The remaining notes are on the crystal's structure and ground state.", "The crystal's relaxation began in space group Cc with 32 atoms in the primitive cell, and ended within 0.03 Å of the higher symmetry of space group C2/c."]}, "run_times": {"this_property": ["r²SCAN+SOC single point with band energies (32 atoms, 24 k-points, with a search for the band edges over many further k-points): 79 s on 16 vCPUs (AMD EPYC)."]}}